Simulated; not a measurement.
{"property": "formation energy and charge levels of a defect in a 2D semiconductor or insulator", "host": "monolayer HfSe₂ (1T)", "formula": "HfSe2", "defect": "Re on a site of Hf beside a vacancy on a site of Se", "symbol": "Re_Hf–v_Se", "series": ["Atoms on a site of Hf, beside a vacancy on a site of Se, in monolayer HfSe₂, with what is put in changing", "Monolayers with Re on the site of a cation beside a vacancy on the site of an anion, with the host changing"], "method": "Plane-wave PAW DFT in our DFT code, on a free-standing monolayer that repeats only in its plane, with no symmetry and no vibrations. r²SCAN+rVV10 made 82 rough relaxations in a cell of 36 sites at one k-point, from different sites, remade bonds, random moves and net spins, and from the lowest neutral shapes among 120 relaxations in a learned potential. The search had no starts from the learned potential PET-MAD. In 3,051 other cases its starts gave a neutral form over 0.1 eV (4% of a typical gap) below the other first starts' in 1.0%, and such a form of another defect in 2.4%. That test covered only neutral states. r²SCAN+rVV10 relaxed the lowest few at each charge in the main cell of 108 sites at Γ, and HSE06, which has no dispersion here, relaxed the lowest few of those, and each charge's shape at the next. r²SCAN+rVV10 also tried HSE06's lowest. rev-vdW-DF2 relaxed only r²SCAN+rVV10's lowest, or failing that HSE06's. Each of these three functionals has its own lattice, which is held. Forces were brought under 0.025 eV/Å. The charges from −2 to +2 were tried. The screened hybrid is a single point on HSE06's structure. It is r²SCAN with a share of exact exchange that follows the sheet's calculated screening, from 8% at short range to 100% at long range. Spin–orbit coupling is only in the values that name it, which are single points with any moment along the normal. Each listed charge's lowest state in the main cell was tested by our DFT code's search for lower electronic states. A charged cell is corrected to a lone defect by our own form of the dielectric-slab correction (after Komsa and others, Phys. Rev. X 4, 031044), with r²SCAN+rVV10's static polarisabilities and the far atoms' potentials.", "lab_check_and_known_error": "This kind missed its lab check for levels, sites and ionisation energies, and passed it for the type of doping. The levels were measured by tunnelling in Mo and W dichalcogenides on substrates, while these sheets are free, and are themselves uncertain by 0.1 to 0.35 eV. With spin–orbit shifts added, HSE06's one-electron levels missed 21 measured depths by 0.30 eV on average (14% of the gap, against a mark of 10%), mostly by being shallower, and ordered 87% of clearly different pairs rightly. Its charge transition levels missed 12 by 0.29 eV (15%), the screened hybrid's by 0.27 (14%), and both ordered only 55% rightly. HSE06 had the measured type of doping in 24 of 26 cases, and the site, shape or spin in 10 of 14, some of them measured on thicker crystals, and two hosts' ionisation energies missed by 3% on average. Before doubtful measurements were set aside those were 25 of 29, 10 of 15 and, for three hosts, 6%. No formation energy was checked against a measurement. In r²SCAN+rVV10, and mostly in Mo and W dichalcogenides, a cell about twice as large moved formation energies and levels by 0.02 eV on average (under 1% of the mean energy or gap), though a shallow carrier's can move by 0.2. In that functional VASP repeated 49 formation energies to 0.02 eV on average (0.7% of their mean size), and 99 levels to under 0.01 eV (0.3% of the gap). In 59 cases from across this kind, a search with three times the starts found an HSE06 state that was over 0.1 eV lower (4% of a typical gap) at 10 of 195 charges, by up to 0.85 eV, though at none in a Mo or W dichalcogenide.", "definitions": "A defect counts as named while its guests stay near their sites and no other atom leaves its own by most of a bond. Other defects of the same atoms, such as swaps, weren't searched in full. Charge transition levels are thermodynamic, between the lowest shapes and spins found at each charge, and include the weakly screened energy of charging a sheet in vacuum. Of the band gaps, only the screened hybrid's and G₀W₀'s have that energy too, so a level just beyond another method's edge (a negative depth) can be inside a free sheet's gap. The screened hybrid's depths can be a few tenths of an eV too large, as its gap is mostly wider than G₀W₀'s and lacks spin–orbit coupling. A substrate or a dielectric would narrow the gap, and make donors and acceptors shallower. A carrier spreads over the cell if its mean weight on the outer half of the atoms is over 60% of that on all. A charge that is only such a carrier isn't counted, and a method that doesn't hold a charge has no value for its levels. A defect that is positive at mid-gap acts as a donor, and one that is negative as an acceptor, while a neutral one may still be a deep trap. There two charges are given where a level lies within 0.1 eV, and a neutral defect's spread carrier counts as given up. The screening length is 2π times the in-plane polarisability. One-electron levels are Kohn–Sham eigenvalues above that method's valence band, aligned by the far atoms with no charge correction. They're among the ten bands on either side of the last filled one, less those that spread over the cell. Without spin or spin–orbit coupling each holds two electrons. HSE06's solid reservoirs have r²SCAN+rVV10's cells, which are scaled to its own minimum unless they hold layers, chains or molecules. In a limit that is rich in one of the host's elements, the monolayer sets the other's, and no further compound is considered. A method in which the monolayer is unstable against its elements has no such limits. Heights count from the bent sheet, and nearest atoms are in Å from the defect's middle, with z along the normal. Moments are Hirshfeld's. A small v is a vacancy.", "notes": ["HSE06 suits metals poorly, so its formation energies that rest on metallic Re are less sure, though the levels don't rest on that. In HSE06, r²SCAN+rVV10 and rev-vdW-DF2 that metal has a cohesion of about 6.8, 8.0 and 8.1 eV an atom.", "Re_Hf–v_Se(+1) has another spin within 0.05 eV in HSE06, so its spin is undecided.", "In r²SCAN+rVV10 the level to the charge -2 lies well inside the conduction band, and isn't listed."], "host_values": {"lattice_constants_Å": {"HSE06": [3.771], "r²SCAN+rVV10": [3.755], "rev-vdW-DF2": [3.75]}, "bonds_in_HSE06_Å": {"Hf–Se": [2.68]}, "band_gap_eV": {"HSE06": 1.36, "screened hybrid": 2.06, "r²SCAN+rVV10": 0.95, "rev-vdW-DF2": 0.57, "r²SCAN+rVV10 with spin–orbit coupling": 0.78, "G₀W₀ from r²SCAN, on HSE06's structure": 2.03}, "valence_band_from_the_vacuum_eV": {"HSE06": -6.14, "screened hybrid": -6.49, "r²SCAN+rVV10": -5.9, "rev-vdW-DF2": -5.69, "r²SCAN+rVV10 with spin–orbit coupling": -5.71}, "static_screening_length_in_r²SCAN+rVV10_Å": 133.8, "formation_energy_eV_per_formula_unit": {"HSE06": -4.65, "r²SCAN+rVV10": -4.4, "rev-vdW-DF2": -3.82}}, "formation_energy_when_neutral_eV": {"caution": "Some of these results are doubtful; see the notes after them.", "from hcp Re, hcp Hf and solid Se (P3_121)": {"HSE06": 7.1, "r²SCAN+rVV10": 7.38, "rev-vdW-DF2": 6.56}, "on the two limits": "They are lower bounds, since a guest's own compounds with the host's elements may form first, which can raise them by several eV.", "Hf-rich, with Re from hcp Re": {"HSE06": 4.77, "r²SCAN+rVV10": 5.18, "rev-vdW-DF2": 4.65}, "Se-rich, with Re from hcp Re": {"HSE06": 2.45, "r²SCAN+rVV10": 2.98, "rev-vdW-DF2": 2.74}, "notes_on_the_results": {"caution": ["The defect overlaps its images, so this value depends on the cell's size. In r²SCAN+rVV10 it moves by +0.19 eV from Γ to the zone's boundary."]}}, "energy_to_part_it_into_its_two_neutral_defects_eV": {"HSE06": 0.8, "r²SCAN+rVV10": 0.64, "rev-vdW-DF2": 0.64}, "charge_with_the_Fermi_level_at_mid_gap": {"HSE06": "+1 or 0", "screened hybrid": "+1 or 0", "r²SCAN+rVV10": "+1 or 0", "rev-vdW-DF2": "0 or -1"}, "charges_stable_within_the_gap": {"HSE06": [2, 1, 0, -1], "screened hybrid": [2, 1, 0, -1]}, "charge_transition_levels": [{"transition": "(+2/+1)", "from_the_vacuum_eV": {"HSE06": -5.75, "screened hybrid": -5.76, "r²SCAN+rVV10": -5.77, "rev-vdW-DF2": -5.93, "r²SCAN+rVV10 with spin–orbit coupling": -5.77}, "above_the_valence_band_eV": {"HSE06": 0.39, "screened hybrid": 0.73, "r²SCAN+rVV10": 0.13, "rev-vdW-DF2": -0.24, "r²SCAN+rVV10 with spin–orbit coupling": -0.05}, "below_the_conduction_band_eV": {"HSE06": 0.97, "screened hybrid": 1.32, "r²SCAN+rVV10": 0.82, "rev-vdW-DF2": 0.8, "r²SCAN+rVV10 with spin–orbit coupling": 0.84}}, {"transition": "(+1/0)", "from_the_vacuum_eV": {"HSE06": -5.49, "screened hybrid": -5.52, "r²SCAN+rVV10": -5.52, "rev-vdW-DF2": -5.65, "r²SCAN+rVV10 with spin–orbit coupling": -5.5}, "above_the_valence_band_eV": {"HSE06": 0.65, "screened hybrid": 0.97, "r²SCAN+rVV10": 0.38, "rev-vdW-DF2": 0.04, "r²SCAN+rVV10 with spin–orbit coupling": 0.21}, "below_the_conduction_band_eV": {"HSE06": 0.71, "screened hybrid": 1.08, "r²SCAN+rVV10": 0.57, "rev-vdW-DF2": 0.53, "r²SCAN+rVV10 with spin–orbit coupling": 0.57}}, {"transition": "(0/-1)", "from_the_vacuum_eV": {"HSE06": -5.06, "screened hybrid": -5.08, "r²SCAN+rVV10": -5.12, "rev-vdW-DF2": -5.34, "r²SCAN+rVV10 with spin–orbit coupling": -5.1}, "above_the_valence_band_eV": {"HSE06": 1.08, "screened hybrid": 1.41, "r²SCAN+rVV10": 0.78, "rev-vdW-DF2": 0.35, "r²SCAN+rVV10 with spin–orbit coupling": 0.61}, "below_the_conduction_band_eV": {"HSE06": 0.29, "screened hybrid": 0.65, "r²SCAN+rVV10": 0.17, "rev-vdW-DF2": 0.21, "r²SCAN+rVV10 with spin–orbit coupling": 0.17}}], "agreement_of_the_methods": "HSE06, r²SCAN+rVV10 and rev-vdW-DF2 agree on the sign of the formation energy from the elements, and span 0.82 eV, or 11% of the largest. HSE06, screened hybrid, r²SCAN+rVV10 and rev-vdW-DF2 agree on its charge at mid-gap, though a level lies close to there. From the vacuum, the 4 functionals' (+2/+1) levels span 0.18 eV, or 13% of HSE06's gap. From the vacuum, the 4 functionals' (+1/0) levels span 0.16 eV, or 12% of HSE06's gap. From the vacuum, the 4 functionals' (0/-1) levels span 0.28 eV, or 21% of HSE06's gap.", "states": [{"charge": 2, "method": "HSE06", "net_spin_μB": 3, "structure": "One Re lies 0.19 Å along the normal and 0.36 Å sideways from a site of Hf, with 5 Se at 2.40, 2.52 (×2) and 2.54 (×2) Å and 4 Hf at 3.52 (×2) and 3.79 (×2) Å. A site of Se is empty, and around it Hf–Hf is 4.31 Å, against 3.77 Å in the perfect sheet. The two sites are 2.68 Å apart. The sheet bends by 0.2 Å across the cell.", "largest_moments_μB": ["Re 2.08", "Se 0.16", "Se 0.10", "Se 0.10", "Se 0.08", "Se 0.08", "Hf 0.06"], "Bader_charges_e": ["Re +0.98"], "one_electron_levels_in_the_gap_eV": {"HSE06": ["1.31: up, empty, 43% on Hf, 40% on Se, 18% on Re", "1.26: down, empty, 49% on Hf, 37% on Se, 14% on Re", "1.31: down, empty, 49% on Hf, 37% on Se, 14% on Re"], "r²SCAN+rVV10 with spin–orbit coupling": ["0.60: empty", "0.67: empty", "0.71: empty"]}, "charge_correction_eV": 1.75, "nearest_atoms": ["Re 0.00 -1.27 -0.25", "Se 0.00 -3.21 -1.67", "Se 1.74 -1.94 1.45", "Se -1.75 -1.94 1.44", "Se 1.72 0.11 -1.50", "Se -1.72 0.11 -1.51", "Hf 2.15 2.49 -0.36", "Hf -2.15 2.49 -0.36", "Hf 1.91 -4.21 0.03", "Hf -1.91 -4.21 0.03", "Se 3.68 1.32 1.42", "Se -3.68 1.32 1.41", "Se 1.88 4.43 1.37", "Se -1.88 4.43 1.37", "Hf 3.77 -0.92 -0.07", "Hf -3.77 -0.92 -0.08", "Se 0.00 3.36 -1.64"]}, {"charge": 1, "method": "HSE06", "net_spin_μB": 2, "structure": "One Re lies 0.09 Å along the normal and 0.49 Å sideways from a site of Hf, with 5 Se at 2.45, 2.51 (×2), 2.53 and 2.63 Å and 4 Hf at 3.11, 3.43, 3.68 and 3.83 Å. A site of Se is empty, and around it Hf–Hf is 4.29 Å, against 3.77 Å in the perfect sheet. The two sites are 2.68 Å apart.", "largest_moments_μB": ["Re 1.44", "Se 0.10", "Se 0.08", "Se 0.08", "Hf 0.08", "Se 0.05"], "Bader_charges_e": ["Re +0.78"], "one_electron_levels_in_the_gap_eV": {"HSE06": ["0.22: down, filled, 44% on Se, 33% on Re, 22% on Hf", "1.23: down, empty, 45% on Hf, 37% on Se, 18% on Re"], "r²SCAN+rVV10 with spin–orbit coupling": ["0.10: filled", "0.58: empty", "0.70: empty"]}, "charge_correction_eV": 0.45, "nearest_atoms": ["Re -0.05 -1.33 -0.12", "Se 1.71 0.10 -1.45", "Se -1.66 0.14 -1.40", "Se 0.11 -3.16 -1.75", "Se 1.79 -1.91 1.49", "Se -1.79 -1.92 1.60", "Hf -2.11 2.54 -0.31", "Hf -1.71 -3.96 -0.03", "Hf 2.18 2.50 -0.39", "Hf 1.92 -4.13 0.00", "Se 1.93 4.46 1.35", "Se 3.72 1.38 1.41", "Hf -3.70 -0.87 0.02", "Se -1.82 4.50 1.40", "Se -3.64 1.40 1.48", "Hf 3.76 -0.87 -0.07", "Se 0.02 3.40 -1.63"], "next_states_found": [{"higher_by_eV": {"HSE06": 0.05}, "net_spin_μB": 4, "structure": "One Re lies 0.12 Å along the normal and 0.23 Å sideways from a site of Hf, with 5 Se at 2.55 (×2) and 2.57 (×3) Å and 4 Hf at 3.53 (×2) and 3.72 (×2) Å. A site of Se is empty, and around it Hf–Hf is 4.25 Å, against 3.77 Å in the perfect sheet. The two sites are 2.67 Å apart. The sheet bends by 0.1 Å across the cell."}]}, {"charge": 0, "method": "HSE06", "net_spin_μB": 1, "structure": "One Re lies 0.62 Å sideways from a site of Hf, with 5 Se at 2.50 (×3) and 2.64 (×2) Å and 4 Hf at 3.02 (×2) and 3.73 (×2) Å. A site of Se is empty, and around it Hf–Hf is 4.28 Å, against 3.77 Å in the perfect sheet. The two sites are 2.68 Å apart.", "largest_moments_μB": ["Re 0.79", "Se 0.06", "Se 0.06"], "Bader_charges_e": ["Re +0.56"], "one_electron_levels_in_the_gap_eV": {"HSE06": ["0.07: up, filled, 61% on Se, 21% on Re, 18% on Hf", "0.12: down, filled, 43% on Se, 32% on Re, 25% on Hf", "0.22: down, filled, 47% on Se, 31% on Re, 22% on Hf", "1.30: down, empty, 46% on Hf, 36% on Se, 18% on Re"], "r²SCAN+rVV10 with spin–orbit coupling": ["0.03: filled", "0.13: filled", "0.63: empty"]}, "nearest_atoms": ["Re 0.00 -1.40 -0.02", "Se 1.66 0.15 -1.37", "Se -1.66 0.15 -1.37", "Se 1.81 -1.87 1.64", "Se -1.81 -1.87 1.63", "Se 0.00 -3.12 -1.85", "Hf 1.73 -3.87 -0.05", "Hf -1.73 -3.87 -0.05", "Hf 2.14 2.56 -0.35", "Hf -2.14 2.56 -0.35", "Se -1.87 4.53 1.37", "Se 1.87 4.53 1.37", "Hf -3.68 -0.81 0.02", "Hf 3.68 -0.81 0.02", "Se 3.68 1.47 1.47", "Se -3.68 1.47 1.47", "Se 0.00 3.46 -1.63", "Se 0.00 -5.15 1.54"], "next_states_found": [{"higher_by_eV": {"HSE06": 0.35}, "net_spin_μB": 3, "structure": "One Re lies 0.09 Å along the normal and 0.47 Å sideways from a site of Hf, with 5 Se at 2.54 (×3) and 2.61 (×2) Å and 4 Hf at 3.19, 3.21 and 3.70 (×2) Å. A site of Se is empty, and around it Hf–Hf is 4.25 Å, against 3.77 Å in the perfect sheet. The two sites are 2.67 Å apart."}]}, {"charge": -1, "method": "HSE06", "net_spin_μB": 0, "structure": "One Re lies 0.67 Å sideways from a site of Hf, with 5 Se at 2.49, 2.52 (×2) and 2.66 (×2) Å and 4 Hf at 2.92 (×2) and 3.55 (×2) Å. Around a taken site of Hf, Se–Se has closed from 3.77 to 3.26 Å. A site of Se is empty, and around it Hf–Hf is 4.26 Å, against 3.77 Å in the perfect sheet. The two sites are 2.68 Å apart. Of the host's atoms, these have drawn together: Hf–Hf from 3.77 to 3.36 Å. The sheet bends by 0.2 Å across the cell.", "Bader_charges_e": ["Re +0.36"], "one_electron_levels_in_the_gap_eV": {"HSE06": ["0.07: filled, 43% on Se, 32% on Re, 25% on Hf", "0.21: filled, 44% on Se, 32% on Re, 24% on Hf", "0.33: filled, 42% on Re, 36% on Se, 21% on Hf"], "r²SCAN+rVV10 with spin–orbit coupling": ["0.06 (×2): filled", "0.24 (×2): filled"]}, "charge_correction_eV": 0.43, "nearest_atoms": ["Re 0.00 -1.42 -0.07", "Se 1.63 0.18 -1.43", "Se -1.63 0.18 -1.43", "Se 0.00 -3.10 -1.91", "Se 1.74 -1.87 1.70", "Se -1.74 -1.87 1.70", "Hf 1.68 -3.82 -0.07", "Hf -1.68 -3.82 -0.07", "Hf 2.13 2.57 -0.39", "Hf -2.13 2.57 -0.39", "Hf -3.50 -0.82 0.06", "Hf 3.50 -0.82 0.06", "Se -3.64 1.50 1.45", "Se 3.64 1.50 1.46", "Se 1.86 4.55 1.33", "Se -1.86 4.55 1.33", "Se 0.00 3.51 -1.68", "Se 0.00 -5.15 1.53"]}], "lowest_neutral_shapes_of_the_search": [{"method": "r²SCAN+rVV10, roughly, in the small cell", "above_the_lowest_eV": 0.0, "net_spin_μB": 1, "structure": "One Re lies 0.64 Å sideways from a site of Hf, with 5 Se at 2.49 (×2), 2.52, 2.58 and 2.68 Å and 4 Hf at 2.89, 3.17, 3.58 and 3.88 Å. A site of Se is empty, and around it Hf–Hf is 4.26 Å, against 3.75 Å in the perfect sheet. The two sites are 2.66 Å apart."}, {"method": "r²SCAN+rVV10, roughly, in the small cell", "above_the_lowest_eV": 0.41, "net_spin_μB": 3, "structure": "One Re lies 0.07 Å along the normal and 0.49 Å sideways from a site of Hf, with 5 Se at 2.53 (×3), 2.60 and 2.62 Å and 4 Hf at 3.17 (×2) and 3.71 (×2) Å. A site of Se is empty, and around it Hf–Hf is 4.22 Å, against 3.75 Å in the perfect sheet. The two sites are 2.67 Å apart."}, {"method": "r²SCAN+rVV10, roughly, in the small cell", "above_the_lowest_eV": 0.69, "net_spin_μB": 3, "structure": "One Re lies 0.24 Å sideways from a site of Hf, with 5 Se at 2.56 (×2), 2.60 (×2) and 2.79 Å and 6 Hf at 3.49, 3.55, 3.70 (×2) and 3.89 (×2) Å. A site of Se is empty, and around it Hf–Hf is 3.78 Å, against 3.75 Å in the perfect sheet. The two sites are 2.67 Å apart."}], "run_times": ["r²SCAN+rVV10 single point in our DFT code (36 atoms): 17 s on 4 vCPUs (AMD EPYC).", "r²SCAN+rVV10 rough relaxations of the search, up to eight in turn, in our DFT code, 20 runs (35 atoms): 83 to 2,007 s each on 4 vCPUs (AMD EPYC 9755).", "relaxations with a learned potential, and not DFT (35 atoms): 3 s on one shared H100.", "r²SCAN+rVV10 single point in our DFT code, 6 runs (107 to 108 atoms): 53 to 247 s each on 16 vCPUs (AMD EPYC, AMD EPYC 9755, Intel Xeon 6975P-C).", "r²SCAN+rVV10 relaxation in our DFT code, 14 runs (107 atoms): 260 to 776 s each on 16 vCPUs (AMD EPYC 9755, Intel Xeon 6975P-C).", "HSE06 single point in our DFT code (108 atoms): 14 s on one H200.", "HSE06 relaxation in our DFT code, 15 runs (107 atoms): 18 to 60 s each on one H100.", "HSE06 search for a lower electronic state in our DFT code, 5 runs (107 atoms): 46 to 73 s each on one H100.", "r²SCAN+rVV10 search for a lower electronic state in our DFT code, 4 runs (107 atoms): 403 to 1,109 s each on 16 vCPUs (AMD EPYC 9755, Intel Xeon 6975P-C).", "screened hybrid single point in our DFT code (108 atoms): 35 s on one H200.", "screened hybrid single point with a search for a lower electronic state in our DFT code, 4 runs (107 atoms): 87 to 178 s each on one H100.", "rev-vdW-DF2 single point in our DFT code (108 atoms): 38 s on 16 vCPUs (AMD EPYC).", "rev-vdW-DF2 relaxation with a search for a lower electronic state in our DFT code, 4 runs (107 atoms): 129 to 566 s each on 16 vCPUs (AMD EPYC 9755, Intel Xeon 6975P-C).", "r²SCAN+rVV10 spin–orbit single point in our DFT code (108 atoms): 21 s on one H100.", "r²SCAN+rVV10 spin–orbit single point with a search for a lower electronic state in our DFT code, 4 runs (107 atoms): 29 to 62 s each on one H100."]}